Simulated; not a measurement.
{"formula": "Y3OsO7", "space_group": "C222_1", "property": "relaxed structure and formation energy", "method": {"name": "r²SCAN", "program": "dft", "known_error": "On oxides and halides in our tests, it missed measured formation enthalpies by 0.07 eV per atom and volumes by 1% on average. Its competing phases and elements may have used any of our builds. Put on one zero, their energies agreed within 0.13 meV per atom in nine of ten, but about one magnetic run in fifty ended in another state."}, "notes": ["A learned potential took the relaxation's first steps, and DFT finished it. No distortion of lower symmetry was looked for, except any that an order of spins or orbitals brings, so the crystal may be unstable against one.", "The values with spin–orbit coupling rest on a further run, with no atom moved and the spins started along c. All the others leave it out.", "The hull is built from a list of measured and predicted phases of these elements, in the same method. Most of those were relaxed by a learned potential and then loosely by DFT, which in a few left the potential's cell as it was.", "In our tests the cohesive energies of 22 transition metals missed by 0.4 eV per atom on average, and a compound carries its elements' errors in proportion.", "A label such as Y1 counts that element's sites, in the structure's order.", "The formation energy is relative to hcp Y (ferromagnetic in r²SCAN, unlike the real metal; the moments lower that metal by about 40 meV per Y atom), hcp Os and O₂ molecules.", "With spin–orbit coupling a gap in r²SCAN is usually too narrow, so it needn't be nearer the real one than the gap without.", "The magnetic orders were compared without spin–orbit coupling, which is strong on Os, and can change which is lowest.", "r²SCAN can choose the wrong magnetic order, or give one to a crystal that really has none."], "caution": "Some of these results are doubtful; see the notes after them.", "structure": {"cell": {"a": 7.416, "b": 10.441, "c": 7.374}, "sites": [["Y", "4a", 0.004, 0, 0], ["Y", "8c", 0.2339, 0.2665, 0.7508], ["Os", "4a", 0.4999, 0, 0], ["O", "4b", 0, 0.1306, 0.25], ["O", "4b", 0, 0.5655, 0.25], ["O", "4b", 0, 0.8623, 0.25], ["O", "8c", 0.195, 0.3762, 0.0291], ["O", "8c", 0.1974, 0.3767, 0.4723]], "relaxed_in": "r²SCAN", "before_relaxation": {"source": "a calculated one from the Alexandria database", "space_group": "C222_1", "cell": {"a": 7.535, "b": 10.548, "c": 7.43}, "sites": [["Y", "4a", 0.0225, 0, 0], ["Y", "8c", 0.2334, 0.2671, 0.7542], ["Os", "4a", 0.4996, 0, 0], ["O", "4b", 0, 0.1306, 0.25], ["O", "4b", 0, 0.5703, 0.25], ["O", "4b", 0, 0.8621, 0.25], ["O", "8c", 0.1876, 0.3748, 0.0339], ["O", "8c", 0.2013, 0.3776, 0.474]]}}, "values": {"formation_energy_eV_per_atom": -3.063, "energy_above_hull_meV_per_atom": 0, "cohesive_energy_eV_per_atom": 6.73, "band_gap_eV": 1.09, "gap_is_direct": false, "least_direct_gap_eV": 1.19, "density_g_per_cm3": 6.62, "volume_Å3_per_atom": 12.98, "magnetic_order": "antiferromagnetic", "kind_of_order_is_decided_in_this_method": true, "net_moment_μB_per_formula_unit": 0.0, "formation_energy_with_spin_orbit_eV_per_atom": -3.065, "band_gap_with_spin_orbit_eV": 0.78, "dimensions_of_bonding": 3, "is_polar": false, "nearest_neighbours_Å": {"Os–O": 1.95, "Y–O": 2.2}, "neighbours": {"Y1": "8 O at 2.29 to 2.64 Å [distorted YO₈ cube]", "Y2": "7 O at 2.20 to 2.47 Å", "Os": "6 O (2 at 1.95, 2 at 1.96 and 2 at 1.97 Å) [OsO₆ octahedron, angles 82 to 98°]", "O1 and O3": "4 Y at 2.20 to 2.34 Å", "O2": "2 Os at 1.97 Å (139° apart) and 2 Y at 2.47 Å", "O4 and O5": "1 Os at 1.95 to 1.96 Å and 3 Y at 2.27 to 2.64 Å"}, "shortest_distances_of_other_pairs_Å": {"Y–Y": 3.47, "Y–Os": 3.51, "Os–Os": 3.69}, "lowest_mixture_of_other_formulas": [{"formula": "Y5Os2O12", "space_group": "C2/m", "share_of_atoms": 0.432, "formation_energy_eV_per_atom": -2.978, "structure_is_from": "OQMD"}, {"formula": "Y6OsO12", "space_group": "R-3", "share_of_atoms": 0.432, "formation_energy_eV_per_atom": -3.332, "structure_is_from": "OQMD"}, {"formula": "YOsO4", "space_group": "P-1", "share_of_atoms": 0.136, "formation_energy_eV_per_atom": -2.334, "structure_is_from": "our own calculations"}], "energy_above_that_mixture_meV_per_atom": -21}, "notes_on_the_results": {"notes": ["The crystal's structure is within 0.1 Å of space group Cmcm.", "Through its 8 O, Y1 shares edges with 10 Y and 2 Os. Through its 7 O, Y2 shares edges with 7 Y and 2 Os, and corners with 1 Y and 2 Os. Through its 6 O, Os shares edges with 6 Y, and corners with 4 Y and 2 Os (Os–O–Os 139°).", "The band gap is indirect, from a point near k = (0.54, 0, 0.5) to Γ. The least direct gap lies at a point near k = (0.49, 0, 0). Here k is in the reciprocal axes of the conventional cell.", "Without a U, the gap in r²SCAN of a compound with moments on an open d shell can be several times too narrow."]}, "run_times": {"relaxation_and_ground_state": ["The learned potential PET-MAD, first guess at the structure, which DFT may not use (22 atoms): 18 s on 4 vCPUs (AMD EPYC).", "r²SCAN single point, 4 runs (22 atoms): from 31 s (60 k-points, light settings) to 40 s (64 k-points, spin-polarised, light settings) on 4 vCPUs (Intel Xeon), summing to 2.3 min.", "r²SCAN single point, 10 runs (spin-polarised): from 10 s (22 atoms, 72 k-points, light settings) to 45 s (44 atoms, 32 k-points, light settings) on 16 vCPUs, summing to 5.0 min.", "r²SCAN relaxation, 5 runs (22 atoms, spin-polarised): from 27 s (36 k-points, 8 steps) to 46 s (128 k-points, 2 steps) on 16 vCPUs (Intel Xeon), summing to 2.9 min.", "r²SCAN single point with band energies, 3 runs (22 atoms, spin-polarised): from 8 s (3×3×3 k-mesh, bands at 13 k-points) to 61 s (128 k-points, bands at 53 k-points) on 16 vCPUs, summing to 1.8 min.", "r²SCAN+SOC single point with band energies, 2 runs (22 atoms, 3×3×3 k-mesh): 18 s (with a search for the band edges over many further k-points) and 33 s (bands at 13 k-points) on 16 vCPUs.", "Together these used 3.0 vCPU-hours."]}}